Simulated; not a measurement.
{"formula": "MgSO4·5H2O", "space_group": "P-1", "property": "orbital make-up of the electronic states", "method": {"name": "r²SCAN+rVV10, with Löwdin's projections of the states", "program": "our DFT code", "known_error": "In our tests on 61 crystals, our DFT code and VASP agreed within 0.05 eV on a centre and 1 point on a share nine times in ten, but another choice of orbitals often changes a share by 10 to 60% of itself, and typically moves a centre by 0.1 eV, or by 0.3 for an early metal's d and 0.7 for a metal's p."}, "notes": ["Our DFT code projects the states on free atoms' orbitals, made orthogonal by Löwdin's method, and our own script averages over energy, so counts and shares are approximate.", "A shell's centre is the mean energy of the middle 80% of its filled states, over all its element's atoms, and its marks are the means around their 10% and 90% points. Its count includes its share of the bonds, so a formally empty shell has one too.", "What a shell has below the lowest energy that is counted, as in the 2s bands of N, O and F, is left out, so its count can be short.", "Energies are from the valence-band top, and states are counted down to −12 eV. A shell may have gaps between its marks, so its centre is a mean and needn't be a level. Weight in a distant band can pull a mark far out, and the centre too.", "The shares of the highest filled and the lowest empty state are means over any states that are degenerate with them. Those within 0.3 eV can differ, since a flatter band nearby can outweigh that state.", "The remaining notes are on the crystal's structure and ground state.", "The gap in r²SCAN+rVV10 is typically 20 to 30% too narrow, by our tests."], "caution": "Some of these results are doubtful; see the notes after them.", "structure": {"cell": {"a": 5.488, "b": 6.603, "c": 10.523, "alpha": 69.03, "beta": 82.24, "gamma": 78.84}, "sites": [["Mg", "1a", 0, 0, 0], ["Mg", "1b", 0, 0, 0.5], ["H", "2i", -0.0207, 0.4082, 0.348], ["H", "2i", 0.1946, 0.249, 0.5799], ["H", "2i", 0.1574, 0.8182, 0.7942], ["H", "2i", 0.2177, 0.3186, 0.9841], ["H", "2i", 0.2931, 0.6208, 0.6383], ["H", "2i", 0.2618, 0.3068, 0.8351], ["H", "2i", 0.1712, 0.4849, 0.1277], ["H", "2i", 0.4306, 0.0779, 0.5831], ["H", "2i", 0.2553, 0.2335, 0.2054], ["H", "2i", 0.3766, 0.7587, 0.8859], ["S", "2i", 0.2848, 0.7705, 0.2808], ["O", "2i", 0.1251, 0.7042, 0.6402], ["O", "2i", 0.1385, 0.294, 0.9134], ["O", "2i", 0.2753, 0.1393, 0.5389], ["O", "2i", 0.2162, 0.8532, 0.8657], ["O", "2i", 0.0903, 0.6323, 0.3426], ["O", "2i", 0.2475, 0.9502, 0.3415], ["O", "2i", 0.2725, 0.8749, 0.1318], ["O", "2i", 0.2964, 0.3584, 0.1264], ["O", "2i", 0.4657, 0.3572, 0.6903]], "relaxed_in": "r²SCAN+rVV10", "starting_structure": "a calculated one from the Materials Project"}, "values": {"filled_shells": {"H 1s": {"electrons_per_atom": 0.4, "centre_eV": -6.79, "lower_mark_eV": -7.8, "upper_mark_eV": -4.1}, "S 3p": {"electrons_per_atom": 1.2, "centre_eV": -5.74, "lower_mark_eV": -7.1, "upper_mark_eV": -3.4}, "O 2p": {"electrons_per_atom": 5.0, "centre_eV": -3.24, "lower_mark_eV": -7.2, "upper_mark_eV": -0.5}}, "shares_within_0.3_eV_of_the_valence_band_top_percent": {"O 2p": 99, "the rest": 1}, "shares_within_0.3_eV_of_the_conduction_band_bottom_percent": {"H 1s": 47, "O 2p": 3, "the rest": 50}, "shares_of_the_highest_filled_state_percent": {"O 2p": 99, "the rest": 1}, "shares_of_the_lowest_empty_state_percent": {"H 1s": 46, "O 2p": 2, "the rest": 52}}, "ground_state": {"method": "r²SCAN+rVV10", "program": "our DFT code", "energy_above_hull_meV_per_atom": 12, "magnetic_order": "none"}, "notes_on_the_results": {"notes": ["The rest of the states lies in shells that aren't named, such as most elements' outer s, or in no orbital, as between the atoms. At the conduction-band bottom it is so large that the named shells are a poor description. Most metals' empty p shells aren't projected on, so their neighbours' counts and shares take in part of that weight.", "The remaining notes are on the crystal's structure and ground state.", "The crystal's relaxation moved far from the starting structure.", "Another structure of this formula, a measured one (COD 9007552) in space group P-1 too but with its atoms arranged differently, lies 11 meV per atom below the crystal."]}, "run_times": {"this_property": ["Our DFT code, r²SCAN+rVV10 single point with density of states (42 atoms, 60 k-points, 594-point k-mesh for the density of states): 67 s on 16 vCPUs (AMD EPYC)."]}}